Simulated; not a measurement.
{"formula": "Cu3Cr4Se8", "space_group": "Imm2", "property": "relaxed structure and formation energy", "method": {"name": "r²SCAN", "program": "dft", "known_error": "On magnetic metals in our tests, it missed measured formation enthalpies by 0.08 eV per atom and volumes by 2% on average. Its competing phases and elements may have used any of our builds. Put on one zero, their energies agreed within 0.13 meV per atom in nine of ten, but about one magnetic run in fifty ended in another state."}, "notes": ["A learned potential took the relaxation's first steps, and DFT finished it. No distortion of lower symmetry was looked for, except any that an order of spins or orbitals brings, so the crystal may be unstable against one.", "The hull is built from a list of measured and predicted phases of these elements, in the same method. Most of those were relaxed by a learned potential and then loosely by DFT, which in a few left the potential's cell as it was.", "In our tests the cohesive energies of 22 transition metals missed by 0.4 eV per atom on average, and a compound carries its elements' errors in proportion.", "The states at the Fermi level are averaged over about 0.1 eV.", "A label such as Cu1 counts that element's sites, in the structure's order.", "The formation energy is relative to fcc Cu, antiferromagnetic bcc Cr and trigonal Se.", "Our list of phases has no other structure of this formula, so none was compared.", "The relaxed crystal is itself among the listed phases, one from the Materials Project.", "Without a U, r²SCAN can turn an insulating sulfide or selenide with moments into a metal, as r²SCAN did GaV₄S₈ in our tests, though most such metals had no gap in HSE06 either.", "r²SCAN can give a metal moments that are too large, or that the real one lacks, and can choose the wrong order."], "structure": {"cell": {"a": 7.456, "b": 7.477, "c": 10.516}, "sites": [["Cu", "2a", 0, 0, 0], ["Cu", "2a", 0, 0, 0.2324], ["Cu", "2b", 0, 0.5, 0.4662], ["Cr", "4c", 0.2418, 0, 0.5908], ["Cr", "4d", 0, 0.2585, 0.8355], ["Se", "4c", 0.2352, 0, 0.8357], ["Se", "4c", 0.2678, 0, 0.3518], ["Se", "4d", 0, 0.236, 0.5975], ["Se", "4d", 0, 0.2775, 0.0984]], "relaxed_in": "r²SCAN", "before_relaxation": {"source": "a calculated one from the Materials Project", "space_group": "Imm2", "cell": {"a": 7.447, "b": 7.501, "c": 10.634}, "sites": [["Cu", "2a", 0, 0, 0], ["Cu", "2a", 0, 0, 0.2328], ["Cu", "2b", 0, 0.5, 0.4767], ["Cr", "4c", 0.2407, 0, 0.5971], ["Cr", "4d", 0, 0.26, 0.8423], ["Se", "4c", 0.2383, 0, 0.8392], ["Se", "4c", 0.265, 0, 0.3595], ["Se", "4d", 0, 0.2365, 0.6069], ["Se", "4d", 0, 0.2792, 0.1006]]}}, "values": {"formation_energy_eV_per_atom": -0.643, "energy_above_hull_meV_per_atom": 19, "cohesive_energy_eV_per_atom": 3.7, "band_gap_eV": 0.0, "states_at_fermi_level_per_eV_per_atom": 0.3, "unenhanced_sommerfeld_coefficient_mJ_per_K2_per_mol_of_atoms": 0.71, "density_g_per_cm3": 5.84, "volume_Å3_per_atom": 19.54, "magnetic_order": "ferromagnetic", "kind_of_order_is_decided_in_this_method": true, "net_moment_μB_per_formula_unit": 11.17, "dimensions_of_bonding": 3, "is_polar": true, "nearest_neighbours_Å": {"Cu–Se": 2.32, "Cr–Se": 2.51}, "neighbours": {"Cu1": "4 Se (2 at 2.32 and 2 at 2.46 Å), 1 Cu at 2.44 Å and 2 Cr at 2.59 Å [CuSe₄ tetrahedron, angles 91 to 127°]", "Cu2": "4 Se (2 at 2.36 and 2 at 2.51 Å) and 1 Cu at 2.44 Å [CuSe₄ tetrahedron, angles 107 to 116°]", "Cu3": "4 Se (2 at 2.40 and 2 at 2.41 Å) [CuSe₄ tetrahedron]", "Cr1": "6 Se (3 at 2.52, 2 at 2.55 and 1 at 2.58 Å) [CrSe₆ octahedron, angles 82 to 95°]", "Cr2": "6 Se (3 at 2.51, 2 at 2.61 and 1 at 2.77 Å) and 1 Cu at 2.59 Å [CrSe₆ octahedron, uneven bonds, angles 84 to 97°]", "Se1": "2 Cu at 2.40 and 2.46 Å and 3 Cr (1 at 2.58 and 2 at 2.61 Å)", "Se2 and Se3": "1 Cu at 2.36 to 2.41 Å and 3 Cr at 2.51 to 2.52 Å", "Se4": "2 Cu at 2.32 and 2.51 Å and 3 Cr (2 at 2.55 and 1 at 2.77 Å)"}, "shortest_distances_of_other_pairs_Å": {"Cr–Cr": 3.61}, "lowest_mixture_of_other_formulas": [{"formula": "CuCr2Se4", "space_group": "Fd-3m", "share_of_atoms": 0.933, "formation_energy_eV_per_atom": -0.709, "structure_is_from": "the Materials Project"}, {"formula": "Cu", "share_of_atoms": 0.067}], "energy_above_that_mixture_meV_per_atom": 19}, "notes_on_the_results": {"notes": ["Through its 4 Se, Cu1 shares faces with 2 Cr, an edge with 1 Cu, and corners with 2 Cu (Cu–Se–Cu 101°) and 6 Cr. Through its 4 Se, Cu2 shares an edge with 1 Cu, and corners with 12 Cr. Through its 4 Se, Cu3 shares corners with 2 Cu (Cu–Se–Cu 101°) and 12 Cr. Through its 6 Se, Cr1 shares edges with 6 Cr, and corners with 9 Cu. Through its 6 Se, Cr2 shares a face with 1 Cu, edges with 6 Cr, and corners with 6 Cu."]}, "run_times": {"relaxation_and_ground_state": ["r²SCAN single point, 2 runs (15 atoms): 36 s (3×3×3 k-mesh, spin-polarised) and 40 s (144 k-points, light settings) on 4 vCPUs (Intel Xeon).", "r²SCAN single point, 15 runs (spin-polarised): from 13 s (15 atoms, 144 k-points, light settings) to 74 s (30 atoms, 192 k-points) on 16 vCPUs, summing to 11 min.", "r²SCAN relaxation, 2 runs (spin-polarised): 33 s (15 atoms, 5×5×5 k-mesh, 5 steps) and 53 s (30 atoms, 64 k-points, 4 steps) on 16 vCPUs (AMD EPYC).", "r²SCAN single point with band energies, 2 runs (15 atoms, 384 k-points, spin-polarised): 32 s (bands at 4 k-points) and 80 s (bands at 153 k-points) on 16 vCPUs (AMD EPYC).", "Together these used 3.8 vCPU-hours."]}}